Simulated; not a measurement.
{"formula": "HfS2", "space_group": "P-3m1", "property": "a dopant's or impurity's charge states, levels and formation energy", "of": {"defect": "Rh on Hf's site"}, "series": ["Guests on Hf's site in HfS2 (P-3m1)", "Rh on Hf's site in different crystals"], "results": {"r²SCAN+rVV10": {"method": {"name": "r²SCAN+rVV10 supercell at one k-point, searched from several starting structures in PBEsol, corrected for its size, and set against HSE06's band edges", "program": "VASP 6.6.1 for the supercells and the alignment of the band edges, and our DFT code for the host's permittivities, gap in HSE06 and competing phases, with our own scripts for the search, the relaxations and the size correction", "known_error": "As it's run here, against 33 measured levels of 4d and 5d metals on a site (21 in Si or Ge), this method was 0.18 eV off on average, or 14% of the gap (35% at worst), and mostly too high, where guessing mid-gap is 26% off. Any that it didn't find in the gap (5) count as at its edge. That passed our mark. The tests of the method as it's run here weren't blind: the calculation, and our rules for which values count, were refined after results on those cases had been seen, though nothing was fitted to them. Localised holes have come out as much as 0.8 eV too deep, which for Zn in Ga₂O₃ was 108% of the measured depth. Formation energies were checked only for 8 interstitial 3d metals in Si, and were 0.43 eV (16%) from measured ones on average, and mostly too low.", "formation_energies": "They are VASP's, all lowered by 0.08 eV, which is our DFT code's difference from it on single points at a charge of −1, each with its own elements. That is because VASP's PAW files here are lighter."}, "values": {"host_band_gap_in_HSE06_eV": 1.85, "stable_charges": [0, -1], "further_charges_may_be_stable": true, "transition_levels": [{"charges": "0/-1", "above_valence_band_eV": null, "below_conduction_band_eV": null}], "formation_energy_with_fermi_level_at_valence_band_top_eV": {"+1": 1.88, "0": null, "-1": 1.79}, "formation_energy_with_fermi_level_in_mid_gap_eV": 0.86, "growth_for_these_energies": {"favours_the_defect": "most", "chemical_potentials_from_elements_at_0_K_eV": {"Rh": -1.17, "Hf": -4.82}, "in_equilibrium_with": ["solid RhS₂ (structure by analogy)"]}, "unpaired_electrons": {"0": 1, "-1": 0}}, "bader_charges": {"method": "Bader's partition of r²SCAN+rVV10's density in our DFT code, on VASP's structures and spins, in units of e. They are usually much smaller than formal charges.", "by_the_cell's_charge": {"−1": {"guest": 0.63, "atom_that_it_replaces": 2.25, "nearest_neighbours": [{"element": "S", "count": 6, "mean_charge": -0.94, "in_the_perfect_crystal": -1.12}]}}}, "second_code": {"method": "Our DFT code repeated the stable states in r²SCAN+rVV10 as single points on VASP's structures and spins, with its own PAW files and its own energies of the elements. It then searched each for a lower electronic state, with the spin free and the atoms held. The structures, the band edges, any change in a larger supercell and any hydrogen-like estimate are taken from the first calculation, so those aren't checked. For a localised carrier only the closed shell at its structure was repeated, since its energy is taken from that.", "formation_energy_from_the_elements_in_mid_gap": {"VASP_eV": 4.59, "dft_eV": 4.51, "difference_as_percent": -1.7}, "search_by_charge": {"−1": "It found no state more than 0.05 eV lower."}}}, "HSE06": {"method": {"name": "HSE06 supercell at one k-point, with the atoms relaxed from where r²SCAN+rVV10 left them after a search in PBEsol, and corrected for its size", "program": "Our DFT code, after the semilocal runs in VASP 6.6.1, with our own scripts for the search, the relaxations and the size correction", "known_error": "As it's run here, against 33 measured levels of 4d and 5d metals on a site (21 in Si or Ge), this method was 0.12 eV off on average, or 10% of the gap (32% at worst), and mostly too high, where guessing mid-gap is 26% off. Any that it didn't find in the gap (6) count as at its edge. That passed our mark. The tests of the method as it's run here weren't blind: the calculation, and our rules for which values count, were refined after results on those cases had been seen, though nothing was fitted to them. It usually binds a localised hole less deeply than the study in r²SCAN does."}, "values": {"host_band_gap_eV": 1.86, "stable_charges": [0, -1], "further_charges_may_be_stable": true, "transition_levels": [{"charges": "0/-1", "above_valence_band_eV": null, "below_conduction_band_eV": null}]}}, "DD-RSH-CAM": {"method": {"name": "DD-RSH-CAM supercell at one k-point, with the atoms relaxed from where r²SCAN+rVV10 left them after a search in PBEsol, and corrected for its size", "program": "Our DFT code, after the semilocal runs in VASP 6.6.1, with our own scripts for the search, the relaxations and the size correction", "known_error": "As it's run here, against 31 measured levels of 4d and 5d metals on a site (21 in Si or Ge), this method was 0.17 eV off on average, or 13% of the gap (32% at worst), and mostly too high, where guessing mid-gap is 25% off. Any that it didn't find in the gap (6) count as at its edge. That passed our mark. It gave no value for 2 more. The tests of the method as it's run here weren't blind: the calculation, and our rules for which values count, were refined after results on those cases had been seen, though nothing was fitted to them. Localised holes have come out over 1 eV too deep, which for Li in MgO is over 150% of the measured depth."}, "values": {"host_band_gap_eV": 2.07, "stable_charges": null, "transition_levels": null}}}, "agreement": "The functionals r²SCAN+rVV10 and HSE06 agree that this defect can turn negative (an acceptor level), and that it is stable at a charge of 0 and −1. A level counts here however deep it is, and needn't dope the crystal. Further charges may be stable in each. The defect has no settled list of charges in DD-RSH-CAM. No level has a value in two of them. Levels that aren't settled in r²SCAN+rVV10, HSE06 and DD-RSH-CAM are left out of this comparison, and may differ more. These results aren't independent: the hybrids start from r²SCAN+rVV10's structures and spins, or from each other's, and try no other charge, and r²SCAN+rVV10 takes HSE06's band edges. At a charge of +1 their spins differ, with a net moment of 2 μB in r²SCAN+rVV10, 0 μB in HSE06 and 0 μB in DD-RSH-CAM.", "formation_energy_from_the_elements_in_mid_gap": {"about": "The guest comes from its element at 0 K, and any atom that it replaces returns to its own, so no compound limits their chemical potentials. The Fermi level is in the middle of HSE06's gap, and each method has its own lowest charge there. The elements have r²SCAN's structures and magnetic orders in each method, but for weak moments and moves worth under 0.05 eV, and any change that r²SCAN found in a larger supercell is added in each. Unless it's noted otherwise, the r²SCAN and rev-vdW-DF2 values are VASP's, shifted by our DFT code's difference from it on single points in r²SCAN. The HSE06 value comes from the same code and supercells as its levels, with no dispersion forces. The rev-vdW-DF2 value comes from single points in VASP on r²SCAN's structures and spins, at each charge within 0.5 eV of the lowest in r²SCAN. HSE06's and rev-vdW-DF2's formation energies haven't been checked against measurements.", "r²SCAN+rVV10": {"program": "VASP, shifted towards our DFT code", "charge": -1, "energy_eV": 4.51}, "HSE06": {"no_value": "It isn't settled in this method."}, "rev-vdW-DF2": {"program": "VASP, shifted towards our DFT code", "charge": -1, "energy_eV": 4.14}, "agreement": {"on_the_sign": "they agree", "spread_eV": 0.37, "spread_as_percent_of_the_mean_size": 9}}, "explaining_quantities": {"about": "These are for the first supercell, and the charges that came out stable, except those whose energy is only an estimate. Each functional relaxes from the last one's structure, and stops once it's predicted to gain under 8 meV more (16 in r²SCAN, after its first step), so distances may be a few hundredths of an Å off its own minimum, or still the last one's. One k-point can split bonds that should be equal, by as much as 6% for a soft centre in a narrow gap, and so a splitting of that size doesn't show a real distortion. A guest's move off its site may be false too. Orbitals are Kohn–Sham ones at the supercell's one k-point, which misses the band edges, and count from that functional's own valence-band top with no correction for the cell's charge, so they aren't transition levels. The nearest atoms needn't all be bonded.", "host_band_edges_on_r²SCAN+rVV10's_structure_with_the_mean_potentials_aligned": {"r²SCAN+rVV10": {"valence_band_top_eV": 0.0, "conduction_band_bottom_eV": 1.35}, "HSE06": {"valence_band_top_eV": -0.3, "conduction_band_bottom_eV": 1.55}}, "host_static_permittivity_in_r²SCAN_principal_values": [5.4, 35.5, 35.5], "r²SCAN+rVV10": {"moments_and_shares": "within VASP's atomic spheres", "nearest_atoms_of_the_replaced_atom_Å": {"S": [2.54, 2.54, 2.54, 2.54, 2.54, 2.54]}, "by_charge": {"0": {"is_settled": false, "nearest_atoms_Å": {"S": [2.4, 2.41, 2.44, 2.44, 2.45, 2.46]}, "guest_off_its_site_Å": 0.03, "largest_move_of_a_host_atom_Å": 0.12, "percent_of_the_trapped_carrier_on_the_guest": 52}, "-1": {"nearest_atoms_Å": {"S": [2.45, 2.45, 2.45, 2.45, 2.45, 2.45]}, "guest_off_its_site_Å": 0.0, "largest_move_of_a_host_atom_Å": 0.1, "the_cell's_moment_μB": 0, "highest_filled_orbital": {"eV": 0.12, "percent_on_the_guest": 45}, "lowest_empty_orbital": {"eV": 1.49, "percent_on_the_guest": 0}}}}, "HSE06": {"moments_and_shares": "Hirshfeld's and Voronoi's, in our DFT code", "nearest_atoms_of_the_replaced_atom_Å": {"S": [2.54, 2.54, 2.54, 2.54, 2.54, 2.54]}, "by_charge": {"+1": {"is_settled": false, "nearest_atoms_Å": {"S": [2.35, 2.35, 2.36, 2.36, 2.45, 2.46]}, "guest_off_its_site_Å": 0.46, "largest_move_of_a_host_atom_Å": 0.72, "the_cell's_moment_μB": 0, "highest_filled_orbital": {"eV": -0.32, "percent_on_the_guest": 1}, "lowest_empty_orbital": {"eV": 1.33, "percent_on_the_guest": 19}}, "-1": {"is_settled": false, "nearest_atoms_Å": {"S": [2.43, 2.43, 2.43, 2.43, 2.43, 2.43]}, "guest_off_its_site_Å": 0.0, "largest_move_of_a_host_atom_Å": 0.11, "the_cell's_moment_μB": 0, "highest_filled_orbital": {"eV": -0.01, "percent_on_the_guest": 7}, "lowest_empty_orbital": {"eV": 2.01, "percent_on_the_guest": 0}}}}, "DD-RSH-CAM": {"moments_and_shares": "Hirshfeld's and Voronoi's, in our DFT code", "nearest_atoms_of_the_replaced_atom_Å": {"S": [2.54, 2.54, 2.54, 2.54, 2.54, 2.54]}, "by_charge": {"+1": {"is_settled": false, "nearest_atoms_Å": {"S": [2.34, 2.35, 2.36, 2.36, 2.44, 2.46]}, "guest_off_its_site_Å": 0.45, "largest_move_of_a_host_atom_Å": 0.72, "the_cell's_moment_μB": 0, "highest_filled_orbital": {"eV": -0.32, "percent_on_the_guest": 1}, "lowest_empty_orbital": {"eV": 1.61, "percent_on_the_guest": 17}}, "-1": {"is_settled": false, "nearest_atoms_Å": {"S": [2.43, 2.43, 2.43, 2.43, 2.43, 2.43]}, "guest_off_its_site_Å": 0.0, "largest_move_of_a_host_atom_Å": 0.12, "the_cell's_moment_μB": 0, "highest_filled_orbital": {"eV": -0.03, "percent_on_the_guest": 2}, "lowest_empty_orbital": {"eV": 2.22, "percent_on_the_guest": 0}}}}}, "structure": {"host": {"relaxed_in": "r²SCAN+rVV10", "relaxed_by": "our DFT code", "cell": {"a": 3.63, "c": 5.88}, "sites": [["Hf", "1a", 0, 0, 0], ["S", "2d", "1/3", "2/3", 0.2446]], "starting_structure": "a calculated one from the Materials Project"}, "defect_in_r²SCAN+rVV10": {"supercell_vectors_Å": [[10.891, 0.0, 0.0], [5.446, 9.432, 0.0], [0.0, 0.0, 11.76]], "the_16_nearest_atoms_from_the_guest_by_charge_Å": {"0, not settled": [["S", -0.02, 1.98, 1.36], ["S", 1.71, -1.01, 1.37], ["S", -1.73, 0.98, -1.42], ["S", -0.02, -1.99, -1.41], ["S", 1.72, 0.99, -1.44], ["S", -1.75, -1.01, 1.4], ["Hf", 3.58, 0.0, -0.05], ["Hf", 1.79, 3.1, -0.07], ["Hf", -3.59, -0.02, 0.0], ["Hf", -1.81, -3.11, 0.01], ["Hf", -1.82, 3.11, -0.05], ["Hf", 1.78, -3.13, -0.02], ["S", 3.6, 2.08, 1.39], ["S", -3.63, 2.1, 1.4], ["S", 3.61, -2.12, -1.45], ["S", -3.63, -2.11, -1.44]], "-1": [["S", 0.01, -2.01, -1.4], ["S", 1.73, -1.02, 1.4], ["S", -0.01, 2.01, 1.41], ["S", -1.73, -1.01, 1.42], ["S", -1.73, 1.01, -1.41], ["S", 1.74, 1.0, -1.41], ["Hf", -3.55, 0.0, 0.0], ["Hf", 3.55, -0.02, 0.0], ["Hf", 1.78, 3.09, 0.0], ["Hf", -1.77, -3.1, 0.0], ["Hf", -1.79, 3.1, 0.0], ["Hf", 1.8, -3.12, 0.0], ["S", 3.63, 2.08, 1.42], ["S", -3.62, -2.1, -1.43], ["S", -3.63, 2.1, 1.42], ["S", 0.0, 4.2, -1.43]]}}}, "notes": {"on all the methods": ["Charges from +1 to −3 were calculated, in a supercell of 54 atoms whose images lie 10.9 Å apart. There, at one mean-value k-point, away from Γ, VASP relaxed 39 defect structures with PBEsol, and then, with r²SCAN+rVV10, the best at each charge that the defect held. A relaxation stops, often at its first step in the second functional, once it is predicted to gain under 4 meV more in the first or 8 meV in the second (16 after its first step), and that gain is counted. One that runs out of steps may have up to 50 meV left. The size correction (after Kumagai and Oba) uses a static permittivity of 5 to 36 by axis. Of the structures in PBEsol, 20 began from random distortions, at charges of +1, 0 and −1. Where PBEsol left other forms near the best there, the lowest few were relaxed in r²SCAN+rVV10 too. That stage found no clearly lower state that is counted.", "Only the nearest neighbours are listed, so longer bonds may be left out.", "Every value leaves out spin–orbit coupling, which in r²SCAN+rVV10 hardly changes the host's gap.", "The host was relaxed with its symmetry kept. On a coarser k-mesh that both codes took, VASP's gap with the supercell's PAW files differs from our DFT code's in HSE06 by −0.019 eV (−1.0%), and in DD-RSH-CAM by −0.070 eV (−3.4%). The conduction-band bottom is set by our DFT code's gap, so depths below it from VASP's cells would change by as much against VASP's own.", "DD-RSH-CAM's share of exact exchange comes from the electronic permittivity in r²SCAN, and wasn't made self-consistent. Fitted to the screening in the random-phase approximation on r²SCAN's bands, its inverse range is 1.31 Å⁻¹.", "The search can still miss a lower structure. In 91 settled defects of a random sample, twelve further random starting structures at each charge that they held lowered the least energy at some Fermi level by over 0.1 eV in 11, in r²SCAN's first supercell. The median of those falls was 0.4 eV (17% of the gap), and the largest 1.9 eV. Counting unstable charges too, 27 of 424 states fell by over 0.1 eV. This record's values include no such further random structures.", "These energies are the first supercell's alone, at one k-point. ", "To scale any error here, 0.1 eV is 5.4% of this crystal's gap in HSE06. The tests and other runs of ours that the methods' notes cite mostly used earlier builds of the programs."], "on r²SCAN+rVV10": ["Aligned by the mean electrostatic potential, HSE06's valence-band top lies 0.30 eV below r²SCAN+rVV10's, and its conduction-band bottom 0.20 eV above r²SCAN+rVV10's, whose gap is 1.35 eV with the supercell's settings. Unless it is said below, a deep level stays put while those edges move, so its depth changes by that edge's shift.", "With r²SCAN+rVV10, VASP also ran the states that are stable or nearly so in a larger supercell, of 108 atoms whose images lie 13.9 Å apart, but at a charge of 0, a carrier that was held in the first cell didn't stay localised there by our test, which can be too strict. So they all keep the first cell's energies, of which that state's is less sure than usual. In the larger cell the trapped hole spread out. So it isn't settled that the hole traps itself, and its trapped structure may come from the first cell's small size.", "It isn't known whether the defect can turn positive.", "At a charge of −1, it has 6 S at 2.45 Å, where Hf had 6 S at 2.54 Å. At a charge of 0 the defect has the localised hole. 52% of its orbital is on one Rh, with 13% in all on two S nearby. The Rh's 6 bonds to S, of 2.45 Å, change by between −0.05 and +0.01 Å.", "The following capture's numbers are only for information, and aren't settled, since the energy of one of its two charges isn't. At a charge of 0 the defect can capture an electron from the conduction-band bottom, which frees 1.47 eV. The atoms then move, by 1.5 amu^½ Å in mass-weighted distance, and give 0.26 eV to phonons, so the emission peaks at 1.21 eV. Of that relaxation, 0.18 eV is the correction for the cell's size, mostly for the ions' polarisation beyond it. The motion and its forces are only those within the cell. They relax too little within the cell for the phonons' energy to be told from noise, but by a classical estimate the band is 0.27 eV wide at half its height at 300 K. As it came, that energy is 30 meV, for a Huang–Rhys factor of 8.6, which is only for information. The two states' parabolas cross 1.4 eV up, which is the classical barrier to capture without light. Any error in HSE06's gap passes into these energies.", "Where Rh has a partly filled d or f shell, its levels are less sure, since r²SCAN misplaces such a shell.", "At a charge of 0 the hole was trapped only in the first supercell, so it may be shallow, and that charge's energy and levels aren't settled.", "These numbers aren't settled, and are only for information. With the Fermi level at the valence-band top, the formation energy came out at 1.41 eV at a charge of 0. A localised carrier's energy is from an orbital of the distorted cell without it, and moves with its band edge from r²SCAN to HSE06. Counted from the valence-band top, the runs put the level (0/−1) at 0.38 eV.", "With the Fermi level less than 0.07 eV below the conduction-band bottom its energy is below zero, so it would form until it had pushed the Fermi level back.", "At a charge of +1, where it isn't stable, the last carriers may be the band's own, which only so small a cell holds near the defect.", "The chemical potentials rest on energies at 0 K in r²SCAN+rVV10, by our DFT code, of the elements, the host and any competing phases, each relaxed within its symmetry and searched for lower magnetic states in small cells. Those phases were picked from lists of known and predicted crystals by earlier calculations and learned potentials' estimates, so one may have been missed. Unmeasured cells that seem to be only the host with a little of the guest weren't counted.", "The formation energy depends only on the difference between the two chemical potentials, and other pairs may give the same."], "on HSE06": ["Our DFT code then relaxed the perfect cell and five of the defect's structures in HSE06, on the same lattice but without dispersion forces. The perfect cell's atoms moved by up to 0.01 Å, which gained 0.01 eV, and the defect's structures were given the same moves beforehand. The valence-band top and the gap of 1.86 eV are HSE06's by our DFT code for the crystal's own cell, whose atoms were relaxed likewise, but on a k-mesh and with its symmetry kept. That widened the gap by 0.01 eV.", "A charge of +1 isn't counted, since its last carriers may belong to the host, and stay near the defect only in so small a cell. But it may be a real state of the defect.", "At each structure's end our DFT code searched for a lower electronic state, with the net spin free. The atoms were held in that search, so it can miss a state that is lower only once they have moved. For the states that count it found none more than 0.03 eV lower.", "With r²SCAN+rVV10, VASP also ran the states that are stable or nearly so in a larger supercell, of 108 atoms whose images lie 13.9 Å apart, but at a charge of 0, a carrier that was held in the first cell didn't stay localised there by our test, which can be too strict. So they all keep the first cell's energies, of which that state's is less sure than usual.", "As the Fermi level rises through the gap, the defect's charge seems to go from +1 to 0, then −1. (+1/0) isn't settled: at a charge of 0, the study in r²SCAN, with self-interaction taken out, traps its hole, and the hybrid binds it less than that study does, and by under 0.6 eV if at all, starting from a structure from that study. The charge of +1 may not be stable at all, since the state at a charge of 0 may lie lower. (0/−1) isn't settled: at a charge of 0, the study in r²SCAN, with self-interaction taken out, traps its hole, and the hybrid binds it less than that study does, and by under 0.6 eV if at all, starting from a structure from that study. Whatever that state's energy, the charges +1 and −1 cross 0.08 eV above the valence-band top and 1.78 eV below the conduction-band bottom, so the acceptor level is at least that deep.", "Counting from the valence-band top, the study from r²SCAN+rVV10's energies, in HSE06's gap of 1.85 eV on r²SCAN's structure, has (0/−1) at 0.38 eV. That study's energy at a charge of 0 isn't plain r²SCAN's, whose self-interaction tends to spread a carrier. The trapped hole's energy is taken from its orbital, as calculated in the same structure without that carrier. Not all of that study's levels are settled.", "At a charge of −1, it has 6 S at 2.43 Å, where Hf had 6 S at 2.55 Å. At a charge of +1, it has 6 S at 2.35 to 2.46 Å, where Hf had 6 S at 2.55 Å, and lies 0.5 Å off the site, and 2 S atoms have moved 0.7 Å towards the defect's site, and two S have formed a bond of 2.18 Å.", "The defect's own relaxation in HSE06 gained 0.04 eV at +1 and 0.03 eV at −1. With self-interaction taken out, the study in r²SCAN traps a hole 0.38 eV from the valence-band top, at a charge of 0. Methods can differ by half an eV or more on such a carrier, even on one structure.", "Where Rh has a partly filled d or f shell, its levels are less sure, since its starting structures and spins come from semilocal functionals, and a hybrid too can misplace such a shell.", "These further numbers aren't settled. A state at a charge of 0 isn't counted, since a carrier is bound less than in r²SCAN with its self-interaction taken out. If it is counted, then by HSE06's own states, at +1, 0 and −1, (+1/0) lies 0.07 eV above the valence-band top, and (0/−1) lies 0.09 eV above the valence-band top.", "No starting structure put a second hole into the first one's distortion, so a state with two may lie lower than any here, which would deepen its level or add one."], "on DD-RSH-CAM": ["Our DFT code then relaxed the perfect cell and five of the defect's structures in DD-RSH-CAM, on the same lattice but without dispersion forces. The perfect cell's atoms moved by up to 0.01 Å, which gained 0.02 eV, and the defect's structures were given the same moves beforehand. The valence-band top and the gap of 2.07 eV are DD-RSH-CAM's by our DFT code for the crystal's own cell, whose atoms were relaxed likewise, but on a k-mesh and with its symmetry kept. That hardly changed the gap. DD-RSH-CAM's share of exact exchange falls from 100% at short range to 13% at long range, which is the inverse of the crystal's electronic permittivity, and is half way between at 0.4 Å. Where a band edge is made of d levels whose shell isn't full, DD-RSH-CAM's gap can be far too wide: by 1 to 3 eV in the monoxides from MnO to NiO (Liu et al., 2020, J. Phys.: Condens. Matter 32, 015502). In our tests it is 0.7 eV too wide in TiO₂, whose shell is empty, and in LiCoO₂, whose cobalt has no moment, it is 6.5 eV where HSE06 gives 4.2.", "A charge of +1 isn't counted, since its last carriers may belong to the host, and stay near the defect only in so small a cell. But it may be a real state of the defect.", "At each structure's end our DFT code searched for a lower electronic state, with the net spin free. The atoms were held in that search, so it can miss a state that is lower only once they have moved. For the states that count it found none more than 0.03 eV lower.", "With r²SCAN+rVV10, VASP also ran the states that are stable or nearly so in a larger supercell, of 108 atoms whose images lie 13.9 Å apart, but at a charge of 0, a carrier that was held in the first cell didn't stay localised there by our test, which can be too strict. So they all keep the first cell's energies, of which that state's is less sure than usual.", "As the Fermi level rises through the gap, the defect's charge seems to go from +1 to −1. (+1/−1) isn't settled: at a charge of 0, the study in r²SCAN, with self-interaction taken out, traps its hole, and the hybrid binds it less than that study does, and by under 0.6 eV if at all, starting from a structure from that study. Whatever that state's energy, the charges +1 and −1 cross 0.20 eV above the valence-band top and 1.87 eV below the conduction-band bottom, so the acceptor level is at least that deep. The charge of +1 may not be stable at all, since the state at a charge of 0 may lie lower.", "Counting from the valence-band top, the study from r²SCAN+rVV10's energies, in HSE06's gap of 1.9 eV, has (0/−1) at 0.38 eV. That puts (0/−1) 1.47 eV below HSE06's conduction-band bottom. That study's energy at a charge of 0 isn't plain r²SCAN's, whose self-interaction tends to spread a carrier. The trapped hole's energy is taken from its orbital, as calculated in the same structure without that carrier. Not all of that study's levels are settled.", "At a charge of −1, it has 6 S at 2.43 Å, where Hf had 6 S at 2.55 Å. At a charge of +1, it has 6 S at 2.34 to 2.46 Å, where Hf had 6 S at 2.55 Å, and lies 0.4 Å off the site, and 2 S atoms have moved 0.7 Å towards the defect's site, and two S have formed a bond of 2.18 Å.", "The defect's own relaxation in DD-RSH-CAM gained 0.05 eV at +1 and 0.03 eV at −1. With self-interaction taken out, the study in r²SCAN traps a hole 0.38 eV from the valence-band top, at a charge of 0. Methods can differ by half an eV or more on such a carrier, even on one structure.", "Where Rh has a partly filled d or f shell, its levels are less sure, since its starting structures and spins come from semilocal functionals, and a hybrid too can misplace such a shell.", "These further numbers aren't settled. A state at a charge of 0 isn't counted, since a carrier is bound less than in r²SCAN with its self-interaction taken out. If it is counted, then by DD-RSH-CAM's own states, at +1, 0 and −1, the metastable (0/−1) lies 0.18 eV above the valence-band top. The energy of so spread a hole depends on the cell. At its one k-point, the perfect crystal's highest filled level lies 0.21 eV below the valence-band top, and the hole gains up to 0.23 eV by exchange with itself.", "No starting structure put a second hole into the first one's distortion, so a state with two may lie lower than any here, which would deepen its level or add one."]}, "run_times": ["HSE06 single point, with a search for lower states, in our DFT code (54 atoms): 369 s on 8 vCPUs (AMD EPYC).", "HSE06 relaxation, with a search for lower states, in our DFT code, 6 runs (54 atoms): 183 to 3,178 s each on 8 vCPUs (AMD EPYC, Intel Xeon).", "HSE06 band edges of the host in our DFT code, 2 runs (3 atoms): 8 to 14 s each on 16 vCPUs (AMD EPYC, Intel Xeon).", "HSE06 relaxation of the host's own cell in our DFT code (3 atoms): 13 s on 8 vCPUs (Intel Xeon).", "DD-RSH-CAM single point, with a search for lower states, in our DFT code (54 atoms): 1,456 s on 8 vCPUs (Intel Xeon).", "DD-RSH-CAM relaxation, with a search for lower states, in our DFT code, 6 runs (54 atoms): 277 to 5,966 s each on 8 vCPUs (AMD EPYC, Intel Xeon).", "DD-RSH-CAM band edges of the host in our DFT code, 2 runs (3 atoms): 10 to 20 s each on 16 vCPUs (AMD EPYC, Intel Xeon).", "DD-RSH-CAM relaxation of the host's own cell in our DFT code (3 atoms): 11 s on 8 vCPUs (AMD EPYC).", "HSE06 single point of a reference in our DFT code, 2 runs (1 to 2 atoms): 16 to 97 s each on 8 vCPUs (AMD EPYC, Intel Xeon).", "r²SCAN+rVV10 single point, with a search for lower states, in our DFT code, 3 runs (54 atoms): 51 to 140 s each on 8 vCPUs (AMD EPYC, Intel Xeon).", "r²SCAN+rVV10 single point of a reference in our DFT code, 2 runs (1 to 2 atoms): 3 to 7 s each on 8 vCPUs (AMD EPYC)."]}